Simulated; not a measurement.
{"formula": "VSbF5", "space_group": "C2/c", "property": "band gap and magnetic moments under pressure", "method": {"name": "r²SCAN+U (U = 1 eV on V), from cells of slightly less and more volume with the shape and atoms relaxed, at 0 K", "program": "dft", "known_error": "In our tests of r²SCAN on nine mostly stiff crystals without moments, the gap's dE/d ln V was on average 1.0 eV from the measured one and its dE/dP 7 meV per GPa, though a soft crystal's error per GPa can be many times that, and those tests say nothing of a magnet's slopes."}, "notes": ["The slopes leave out spin–orbit coupling, which can change them.", "The remaining notes are on the crystal's structure and ground state.", "In our tests on five chlorides and bromides, the gap in r²SCAN with a U was up to 1.5 eV too narrow. We have tested no fluoride, whose gap may be several eV too narrow.", "r²SCAN+U can choose the wrong magnetic order, or give one to a crystal that really has none."], "caution": "Some of these results are doubtful; see the notes after them.", "structure": {"cell": {"a": 8.434, "b": 6.785, "c": 7.943, "beta": 110.19}, "sites": [["V", "4a", 0, 0, 0], ["Sb", "4e", 0, 0.4957, 0.25], ["F", "4e", 0, 0.0688, 0.25], ["F", "8f", 0.0486, 0.3025, 0.5902], ["F", "8f", 0.2438, 0.4342, 0.9092]], "relaxed_in": "r²SCAN+U (U = 1 eV on V)", "starting_structure": "a calculated one from the Alexandria database"}, "values": {"gap_slope_with_pressure_meV_per_GPa": -4.5, "gap_slope_with_log_volume_eV": 0.15, "least_direct_gap_slope_with_log_volume_eV": 0.16, "log_moment_slope_with_log_volume": 0.04, "hydrostatic_bulk_modulus_GPa": 33.0}, "ground_state": {"method": "r²SCAN+U", "program": "dft", "energy_above_hull_meV_per_atom": 135, "band_gap_eV": 1.24, "band_gap_with_spin_orbit_eV": 1.2, "magnetic_order": "antiferromagnetic"}, "notes_on_the_results": {"notes": ["With 2% less and more volume (steps of 0.02 in ln V), and the shape and atoms relaxed, in the same magnetic order, the pressure changes by +0.68 and −0.64 GPa, which is a bulk modulus of 33.0 GPa. Each 1% of volume changes a by 0.70%, b by 0.41% and c by 0.13%, and the angles too.", "The r²SCAN+U gap changes by −3 meV when squeezed and by +3 meV when stretched, so dE/d ln V is 0.15 eV and dE/dP is −4.5 meV per GPa.", "The least direct gap changes by −4 meV when squeezed and by +3 meV when stretched, so its dE/d ln V is 0.16 eV and its dE/dP is −4.9 meV per GPa.", "The integral of the spin density's size, which is 0.43 μB per atom, changes by −0.09% when squeezed and by +0.08% when stretched, so d ln m/d ln V is 0.04.", "A slope of under 1 eV in the volume is within the method's error, so even its sign is unsure."]}, "run_times": {"this_property": ["r²SCAN+U relaxation in a fixed cell, 9 runs (14 atoms, 180 k-points, spin-polarised): from 26 s (2 steps) to 76 s (6 steps) on 16 vCPUs (AMD EPYC), summing to 7.3 min.", "r²SCAN+U single point with band energies, 3 runs (14 atoms, 180 k-points, bands at 86 k-points, spin-polarised): 22 to 24 s each on 16 vCPUs (AMD EPYC), summing to 70 s.", "Together these used 2.3 vCPU-hours."]}}